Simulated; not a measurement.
{"formula": "Y2C", "space_group": "R-3m", "property": "relaxed structure and ground state", "method": {"name": "LDA", "program": "dft", "in_general": "The crystal is relaxed with density functional theory in a plane-wave PAW code, using LDA, the local density approximation, with spin. DFT starts from a learned potential's guess (PET-MAD or PET-OMat) where that lies near the starting structure, and from the starting structure too where the guess goes far. A few collinear magnetic orders are tried wherever a moment survives, and the relaxation keeps the starting symmetry unless such an order lowers it. All this is at 0 K, for perfectly ordered crystals, without zero-point energy, spin–orbit coupling, a Hubbard U or long-range dispersion forces.", "caveats": ["Its PAW files were made for PBE, and in tests two programs' LDA formation energies typically differed by 0.01 eV per atom, and by 0.02 in oxides."]}, "values": {"volume_Å3_per_atom": 21.65, "density_g_per_cm3": 4.85, "formation_energy_eV_per_atom": -0.329, "band_gap_eV": 0.0, "magnetic_order": "none"}, "structure": {"cell": {"a": 3.524, "c": 18.119}, "sites": [["Y", "6c", 0, 0, 0.26], ["C", "3a", 0, 0, 0]], "relaxed_in": "LDA", "starting_structure": "a measured one from the Crystallography Open Database", "before_relaxation": {"space_group": "R-3m", "cell": {"a": 3.625, "c": 17.964}, "sites": [["Y", "6c", 0, 0, 0.2579], ["C", "3a", 0, 0, 0]]}}, "measured": ["Measured at an unlisted temperature: a = 3.625 Å and c = 17.964 Å (Maehlen et al., Journal of Alloys and Compounds 351, 151, 2003; COD 1531888). The relaxed volume is 4.7% smaller. In the measured cell, the relaxed fractional coordinates put every atom within 0.04 Å of its measured place."], "notes_on_the_results": {"notes": ["Relaxed Y₂C: space group R-3m, 3 atoms in the primitive cell, 21.65 Å³ per atom, 4.85 g/cm³", "Neighbours: Y has 3 C at 2.43 Å and 9 Y (3 at 3.35 and 6 at 3.52 Å). C has 6 Y at 2.43 Å [CY₆ octahedron].", "The strongest bonds, judged by their lengths, form layers, and the shortest contact between those is Y–Y at 3.95 Å.", "Formation energy: −0.329 eV per atom, from hcp Y (space group P6_3/mmc) and graphite (space group P6_3/mmc).", "Magnetism: no moments. No lower state came from starting with parallel or opposed spins.", "Band gap (LDA): none, so it is a metal. The density of states at the Fermi level, averaged over about 0.1 eV, is 1.05 per eV per atom."]}, "run_times": {"this_calculation": ["LDA single point, 16 runs: from 2 s (3 atoms, 500 k-points, light settings) to 8 s (6 atoms, 250 k-points, spin-polarised, light settings) on 4 vCPUs, summing to 73 s.", "LDA relaxation (3 atoms, 578 k-points, 5 steps): 4 s on 4 vCPUs (AMD EPYC).", "LDA relaxation (3 atoms, 4,000 k-points, 4 steps): 6 s on 16 vCPUs (AMD EPYC).", "LDA single point with band energies (3 atoms, 864 k-points, bands at 396 k-points): 5 s on 4 vCPUs (AMD EPYC).", "Together these used 7.1 vCPU-minutes."]}}